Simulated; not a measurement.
{"series": "Selective deposition: HfCpCl₃ [trichloro(cyclopentadienyl)hafnium], after each inhibitor, on two surfaces. The first is bare Cu(111), and the second is amorphous HfO₂ with 6.7 OH per nm²", "what_changes": "the inhibitor", "about": "These values are gathered from the members' own records, and the series may have further members that aren't given here. A pair of members is compared in the methods that have both. The methods disagree on it if two put it in opposite orders, each by more than any stated margin, and it's otherwise too close to tell if one is within that margin. Signs are counted likewise. A percentage is null where the mean size is within the margin. Agreement between methods doesn't show that they're right.", "quantities": [{"quantity": "the inhibitor's binding energy on the first clean surface less that on the second, in eV, which is negative where the first binds it more strongly", "methods_and_checks": ["Plane-wave PAW DFT, on periodic slabs. Learned potentials quenched any glass and proposed the poses and paths, and r²SCAN+rVV10 refined the lowest, so it gives the structures, bond lengths and charges. The other functionals' energies are single points on those structures, with hybrids only where the slab has a gap. A lower pose or path may exist, and only a few sorts of first reaction were searched. This method's transition states missed our check against measurements: r²SCAN+rVV10 put 18 of 19, mostly of small molecules on silicon and metals, lower against the gas than experiments do, and was off by 0.38 eV on average (76% of their mean size, or 3.7 decades in a rate at 250 °C), and rev-vdW-DF2 by 0.30 eV (59%). A second check judged r²SCAN+rVV10's mean errors by pass marks that we fixed beforehand. Its measurements are mostly of small molecules, and its desorptions mostly of weakly bound ones, near 200 K. The 55 free-energy barriers to desorption from metals were 22% off, mostly too high, which passes, but is no better than guessing one value for all (rev-vdW-DF2 was 30% off, mostly too low, and misses). Without Au and Ag r²SCAN+rVV10's error is 32%, which would miss. The 31 on bare oxides and graphite were 18% off, which passes (rev-vdW-DF2 was 29% off, and misses). The 20 prefactors of desorption were 1.5 decades off, mostly too high, which only just passes, but is no better than guessing one value for all. The 16 free-energy barriers to a first reaction on metals were 26% off, mostly too low, which misses (rev-vdW-DF2 was 26% off, mostly too low, and misses). The 14 free-energy barriers to a layer's decomposition on metals were 51% off, mostly too high, which misses, and is no better than guessing one value for all (rev-vdW-DF2 was 50% off, and misses). The worst was four times too high, in a perfect layer that left its fragments no free site, and 3 more layers gave no value. The 10 chances that a precursor reacts at a collision were 4.2 decades off, too high in 8, which misses, and is no better than guessing one value for all (rev-vdW-DF2 was 4.0 decades off, too high in 8, and misses). About half of those references are our estimates from the dose that saturates a face, whereas the calculation is for its best site. The 12 chances that H₂ or CH₄ reacts at a collision with a metal were 1.6 decades off, too high in 12, which passes (rev-vdW-DF2 was 1.0 decades off, too high in 10, and passes). The 43 full layers' densities were 27% off, which misses. On metals the outcome was right for 42 of 43 molecules that react on heating, and 18 of 27 that leave whole, which misses. Another 5 of its slowest cases hadn't ended. No rate was checked for a precursor of Mo, Ru or Hf, on a native oxide, or for any precursor on a layer. These are calculated steps on ideal slabs, and no forecast of whether or where a film grows, even where the methods agree. A rule that we built on such steps called 22 of 50 published cases of selective deposition rightly (44%), where always saying “no selectivity” gets 25."], "members": [{"member": "AcOH [acetic acid]", "r²SCAN+rVV10": 0.66, "rev-vdW-DF2": 0.67, "optB88-vdW": 0.76}, {"member": "BuSH [butanethiol]", "r²SCAN+rVV10": -0.04, "rev-vdW-DF2": 0.04, "optB88-vdW": 0.17}, {"member": "Hacac [acetylacetone (enol)]", "r²SCAN+rVV10": 0.6, "rev-vdW-DF2": 0.63, "optB88-vdW": 0.77}, {"member": "SiMe₂(NMe₂)₂ [bis(dimethylamino)dimethylsilane]", "r²SCAN+rVV10": 0.08, "rev-vdW-DF2": 0.18, "optB88-vdW": 0.33}, {"member": "SiMe₃(NMe₂) [(dimethylamino)trimethylsilane]", "r²SCAN+rVV10": 0.24, "rev-vdW-DF2": 0.23, "optB88-vdW": 0.37}, {"member": "aniline", "r²SCAN+rVV10": 0.22, "rev-vdW-DF2": 0.32, "optB88-vdW": 0.46}], "agreement": {"margin": 0.05, "all methods": {"on_each_member's_sign": {"agree": 5, "disagree": 0, "too_close_to_tell": 1}, "on_each_pair's_order": {"agree": 12, "disagree": 0, "too_close_to_tell": 3}}, "rev-vdW-DF2 against r²SCAN+rVV10": {"on_each_member's_sign": {"agree": 5, "disagree": 0, "too_close_to_tell": 1}, "on_each_pair's_order": {"agree": 12, "disagree": 0, "too_close_to_tell": 3}, "mean_difference": 0.0517, "mean_absolute_difference_as_percent_of_the_mean_size": 17.9, "mean_absolute_difference_in_changes_between_members_as_percent_of_their_mean_size": 17.1}, "optB88-vdW against r²SCAN+rVV10": {"on_each_member's_sign": {"agree": 5, "disagree": 0, "too_close_to_tell": 1}, "on_each_pair's_order": {"agree": 12, "disagree": 0, "too_close_to_tell": 3}, "mean_difference": 0.183, "mean_absolute_difference_as_percent_of_the_mean_size": 59.8, "mean_absolute_difference_in_changes_between_members_as_percent_of_their_mean_size": 22.0}}}]}